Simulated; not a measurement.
{"series": "Capture at the levels of Mn_Ga in crystalline InGaZnO₄, with Ga and Zn ordered in rows", "what_changes": "the charge", "about": "These values are gathered from the members' own records, and the series may have further members that aren't given here. A pair of members is compared in the methods that have both. The methods disagree on it if two put it in opposite orders, each by more than any stated margin, and it's otherwise too close to tell if one is within that margin. Signs are counted likewise. A percentage is null where the mean size is within the margin. Agreement between methods doesn't show that they're right.", "quantities": [{"quantity": "the level above the valence band, in eV", "methods_and_checks": ["DFT, in supercells of 120 to 224 sites, with the screened hybrid HSE06, r²SCAN with 1/ε∞ of exact exchange (DD-r²SCAN), the middle-range hybrid HISS and plain r²SCAN. Each has its own band edges and its own curves, along the line between the two charges' minima. A small v is a vacancy. HSE06's levels passed their lab check, missing 55 measured ones, mostly in Si, Ge and GaN, by 0.13 eV on average (10% of the gap), while HISS's and r²SCAN's failed it. HSE06's differences within a host missed by 0.14 eV, nearly their own mean size, its only three in oxides were about 0.4 eV too shallow, and no gate oxide or silicon nitride was checked."], "members": [{"member": "(+2/+1)", "note": "It's outside the gap in r²SCAN.", "HSE06": 0.25, "DD-r²SCAN": 0.46, "HISS": 0.34, "r²SCAN": -0.11}, {"member": "(+1/0)", "HSE06": 1.05, "DD-r²SCAN": 1.37, "HISS": 1.17}, {"member": "(0/-1)", "note": "It's outside the gap in r²SCAN.", "HSE06": 2.89, "DD-r²SCAN": 3.24, "HISS": 3.16, "r²SCAN": 2.33}]}, {"quantity": "the mean of the two charges' relaxation energies, in eV", "methods_and_checks": ["DFT, in supercells of 120 to 224 sites, with the screened hybrid HSE06, r²SCAN with 1/ε∞ of exact exchange (DD-r²SCAN), the middle-range hybrid HISS and plain r²SCAN. Each has its own band edges and its own curves, along the line between the two charges' minima. A small v is a vacancy. These missed their lab check: 20 in HSE06, mostly in GaN, were too large by 0.17 eV on average (53% of their mean), as an offset and not a factor, though changes within a host were good to 28%."], "members": [{"member": "(+2/+1)", "note": "HSE06's, DD-r²SCAN's, HISS's and r²SCAN's rest on an extended curve.", "HSE06": 1.17, "DD-r²SCAN": 1.18, "HISS": 1.32, "r²SCAN": 0.93}, {"member": "(+1/0)", "note": "r²SCAN's rests on an extended curve.", "HSE06": 1.25, "DD-r²SCAN": 1.3, "HISS": 1.37, "r²SCAN": 1.08}, {"member": "(0/-1)", "note": "HSE06's and r²SCAN's rest on an extended curve.", "HSE06": 1.43, "DD-r²SCAN": 1.5, "HISS": 1.61, "r²SCAN": 1.07}], "agreement": {"margin": 0.03, "all methods": {"on_each_member's_sign": {"agree": 3, "disagree": 0}, "on_each_pair's_order": {"disagree": 0}}, "DD-r²SCAN against HSE06": {"on_each_member's_sign": {"agree": 3, "disagree": 0}, "on_each_pair's_order": {"agree": 3, "disagree": 0}, "mean_difference": 0.0433, "mean_absolute_difference_as_percent_of_the_mean_size": 3.4, "mean_absolute_difference_in_changes_between_members_as_percent_of_their_mean_size": 23.1}, "HISS against HSE06": {"on_each_member's_sign": {"agree": 3, "disagree": 0}, "on_each_pair's_order": {"agree": 3, "disagree": 0}, "mean_difference": 0.15, "mean_absolute_difference_as_percent_of_the_mean_size": 11.7, "mean_absolute_difference_in_changes_between_members_as_percent_of_their_mean_size": 23.1}, "r²SCAN against HSE06": {"on_each_member's_sign": {"agree": 3, "disagree": 0}, "on_each_pair's_order": {"disagree": 0}, "mean_difference": -0.257, "mean_absolute_difference_as_percent_of_the_mean_size": 20.0, "mean_absolute_difference_in_changes_between_members_as_percent_of_their_mean_size": 73.1}}}, {"quantity": "the classical barrier to capturing an electron, in eV, where the level is in the gap and the curves give one under 2.5", "methods_and_checks": ["DFT, in supercells of 120 to 224 sites, with the screened hybrid HSE06, r²SCAN with 1/ε∞ of exact exchange (DD-r²SCAN), the middle-range hybrid HISS and plain r²SCAN. Each has its own band edges and its own curves, along the line between the two charges' minima. A small v is a vacancy. These missed their lab check: half of 16 in HSE06 were 0.12 to 2.3 eV where the measured activation energy is under 0.09, so a high one doesn't show that the real capture is slow."], "members": [{"member": "(+2/+1)", "note": "DD-r²SCAN's and HISS's rest on an extended curve."}, {"member": "(+1/0)", "HSE06": 0.06, "r²SCAN": 0.0}, {"member": "(0/-1)", "DD-r²SCAN": 0.08, "HISS": 0.08}]}, {"quantity": "the classical barrier to capturing a hole, in eV, where the level is in the gap and the curves give one under 2.5", "methods_and_checks": ["DFT, in supercells of 120 to 224 sites, with the screened hybrid HSE06, r²SCAN with 1/ε∞ of exact exchange (DD-r²SCAN), the middle-range hybrid HISS and plain r²SCAN. Each has its own band edges and its own curves, along the line between the two charges' minima. A small v is a vacancy. These missed their lab check: half of 16 in HSE06 were 0.12 to 2.3 eV where the measured activation energy is under 0.09, so a high one doesn't show that the real capture is slow."], "members": [{"member": "(+2/+1)"}, {"member": "(+1/0)", "note": "DD-r²SCAN's and r²SCAN's rest on an extended curve.", "HSE06": 0.0, "DD-r²SCAN": 0.01, "HISS": 0.0, "r²SCAN": 0.02}, {"member": "(0/-1)", "note": "HSE06's rests on an extended curve."}]}]}